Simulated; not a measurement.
{"formula": "LaCuSe2", "space_group": "P2_1/c", "property": "point defect", "of": {"defect": "interstitial Cu"}, "method": {"name": "r²SCAN supercell at one k-point, searched from several starting structures in PBEsol, corrected for its size, and set against HSE06's band edges", "program": "VASP 6.6.1, with our DFT code for the band edges and the permittivity, and pydefect 0.10.1 for the correction"}, "notes": ["Charges from +3 to −1 were calculated, in a supercell of 48 atoms whose images lie 10.2 Å apart. There, at one mean-value k-point, away from Γ, VASP relaxed ten defect structures with PBEsol, and then, with r²SCAN, the best at each charge that the defect held. A relaxation stops, often at its first step in the second functional, once it is predicted to gain under 4 meV more in the first or 8 meV in the second, and that gain is counted. One that runs out of steps may have up to 50 meV left. The size correction (after Kumagai and Oba) uses a static permittivity of 17 to 21 by axis.", "Only its likeliest places were calculated, so a lower one may have been missed. Only the nearest neighbours are listed, so longer bonds may be left out.", "The remaining notes are on the crystal's structure and ground state.", "r²SCAN puts Cu's and Ag's filled d levels too high, so such a compound's gap is typically 0.6 to 1.1 eV too narrow, and can close."], "caution": "Some of these results are doubtful; see the notes after them.", "values": {"host_band_gap_eV": 1.72, "stable_charges": [1, -1], "transition_levels": [{"charges": "+1/-1", "above_valence_band_eV": 1.61, "below_conduction_band_eV": 0.12}], "formation_energy_with_fermi_level_at_valence_band_top_eV": {"+1": -0.1, "-1": 3.11}, "formation_energy_with_fermi_level_in_mid_gap_eV": 0.76, "growth_for_these_energies": {"favours_the_defect": "most", "chemical_potentials_from_elements_at_0_K_eV": {"Cu": 0.0}, "in_equilibrium_with": ["elemental Cu"]}, "opposite_growth": {"chemical_potentials_from_elements_at_0_K_eV": {"Cu": -0.1}, "in_equilibrium_with": ["solid Cu₃Se₂ from the Materials Project", "solid La₁₀Se₁₉ from the Materials Project"], "adds_to_formation_energy_eV": 0.1}}, "structure": {"cell": {"a": 6.853, "b": 7.596, "c": 7.24, "beta": 97.26}, "sites": [["La", "4e", 0.191, 0.0503, 0.2999], ["Cu", "4e", 0.4314, 0.6571, 0.452], ["Se", "4e", 0.0901, 0.7249, 0.4985], ["Se", "4e", 0.4088, 0.1144, 0.7229]], "relaxed_in": "r²SCAN", "starting_structure": "a measured one from the Crystallography Open Database"}, "ground_state": {"method": "r²SCAN", "program": "our DFT code", "energy_above_hull_meV_per_atom": 0, "magnetic_order": "none"}, "notes_on_the_results": {"notes": ["Aligned by the mean electrostatic potential, HSE06's valence-band top lies 0.42 eV below r²SCAN's, and its conduction-band bottom 0.09 eV above r²SCAN's, whose gap is 1.21 eV with the supercell's settings. Unless it is said below, a deep level stays put while those edges move, so its depth changes by that edge's shift.", "The level (+1/−1) takes more than one electron at once (negative U), and there the charge 0 lies 0.10 eV higher by a hydrogen-like estimate.", "At a charge of +1, it has 4 Se at 2.35 to 2.67 Å and 2 Cu at 2.53 to 2.72 Å, and one Cu atom has moved 1.4 Å away from it. At a charge of −1, it has 2 Cu at 2.38 to 2.44 Å, 3 Se at 2.40 to 2.59 Å and 3 La at 2.92 to 3.30 Å.", "Where Cu has a partly filled d or f shell, its levels are less sure, since r²SCAN misplaces such a shell. Much of the conduction-band bottom lies on La, whose 4f levels r²SCAN misplaces, so the defect's levels are less sure than usual.", "With the Fermi level less than 0.10 eV above the valence-band top its energy is below zero, so it would form until it had pushed the Fermi level back."], "on_the_method": {"known_error": "This sort of defect wasn't checked systematically, but donors' levels deeper than 0.1 eV were 0.4 eV from measured ones on average, and anion vacancies' 0.6 eV; formation energies were 0.5 eV off for Schottky and Frenkel pairs, nearly all in halides, and a like calculation of neutral oxygen vacancies was 0.8 eV off."}}, "run_times": {"this_property": ["Our DFT code, r²SCAN single point (16 atoms, 36 k-points): 19 s on 4 vCPUs (AMD EPYC).", "Our DFT code, HSE06 single point with band energies (16 atoms, 40 k-points, bands at 1 k-point): 4.7 min on 16 vCPUs (AMD EPYC).", "Our DFT code, r²SCAN single point with band energies (16 atoms, 60 k-points, bands at 4 k-points): 26 s on 4 vCPUs (AMD EPYC).", "Our DFT code, r²SCAN DFPT Γ-point phonons, permittivity and Born charges with their ground state (16 atoms, 60 k-points, further k-points of its own for the field's response): 4.2 min on 16 vCPUs (AMD EPYC).", "pydefect, finite-size charge corrections, 10 runs: 2 to 3 s each on 4 vCPUs, summing to 26 s.", "Its runs, timed or not, include those on the perfect crystal, and any on an element, but not those behind its hull of competing phases."]}}